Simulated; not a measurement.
{"material": "amorphous HfO₂ on GaN", "family": "amorphous insulators on GaN and silicon carbide", "design": {"channel": "GaN", "host": "Hf", "guest": null, "share": 0.5, "nitrogen": 0}, "what": "one cell of amorphous HfO₂", "formula": "Hf33O66", "method": "Quenched from the melt with the learned potential PET-MAD, which also gave the vibrations, and relaxed with its cell in r²SCAN (our DFT code). The gap with vibrations is from one snapshot, so its difference from the gap at rest is noisy. A gap is at Γ. It passes over one filled level for every 20 anions, and up to as many empty ones that are spread over fewer than ten atoms. The optical permittivity is from r²SCAN in VASP.", "check_against_measurements": {"summary": "Barriers for holes were compared with 18 photoemission values from three groups, mostly of simple oxides on GaN. A change of insulator within one group's values was 0.63 eV off, against 1.03 eV for predicting no change, but among the metal oxides alone it was hardly better than predicting no change. Barriers for electrons failed the same check (1.6 eV off, no better than no change), and oxynitrides, the interface's own dipole and the other properties are unchecked.", "properties": {"barrier for holes": {"bar": "missed, with an error in a change of 0.63 eV, where 0.5 was allowed and predicting no change gives 1.03", "least_change_taken_as_resolved": "0.65 eV"}}, "failed": {"barrier for electrons": "an error in a change of 1.63 eV, against a bar of 0.50 and 1.60 for predicting no change"}}, "caveats": ["The hybrid's gaps of these glasses can miss those of real films by about 2 eV either way. Silica's is 9.9 eV against a measured 8.9 (Afanas'ev and Stesmans, 2000), and MgO's barriers on GaN are 2.3 eV for holes and 0.1 for electrons, against a measured 1.2 and 2.8 (Supardan and colleagues, 2019)."], "caution": "Some of these results are doubtful; see the notes after them.", "quench_ps": 13.8, "partly_crystallised": false, "density_g_cm3": 9.106, "optical_permittivity_zz": 4.216, "gap_ev": {"r2scan": 4.698, "hse06": 5.826, "dielectric_dependent_pbe0": 6.465, "dielectric_dependent_pbe0_with_vibrations": 5.724}, "cations": {"Hf": {"anions_around": 6.303, "median_bond_angstrom": 2.103}}, "largest_force_left_ev_angstrom": 0.038, "structure_from_learned_potential": {"lattice_angstrom": [[10.823, 0.0, 0.0], [0.0, 10.823, 0.0], [0.0, 0.0, 10.823]], "sites_fractional": [["Hf", 0.9942, 0.4569, 0.5149], ["Hf", 0.5179, 0.7101, 0.7739], ["Hf", 0.1989, 0.9777, 0.8547], ["Hf", 0.1586, 0.7006, 0.7462], ["Hf", 0.7526, 0.5411, 0.9755], ["O", 0.4821, 0.1586, 0.6183], ["O", 0.9758, 0.6612, 0.856], ["Hf", 0.3861, 0.9958, 0.5921], ["O", 0.8583, 0.0813, 0.3024], ["O", 0.7744, 0.9479, 0.473], ["O", 0.1923, 0.3333, 0.2115], ["O", 0.07, 0.52, 0.3422], ["O", 0.3363, 0.6603, 0.697], ["Hf", 0.0193, 0.4544, 0.8732], ["O", 0.3744, 0.012, 0.7788], ["O", 0.3248, 0.1183, 0.2259], ["O", 0.3352, 0.5652, 0.3401], ["O", 0.4363, 0.6152, 0.9135], ["Hf", 0.5102, 0.1227, 0.2701], ["O", 0.5568, 0.8392, 0.9028], ["O", 0.4875, 0.8354, 0.6062], ["O", 0.0643, 0.0759, 0.7463], ["Hf", 0.7203, 0.2756, 0.8048], ["O", 0.2206, 0.1676, 0.8842], ["Hf", 0.5236, 0.3118, 0.5286], ["O", 0.5119, 0.7078, 0.3919], ["Hf", 0.9281, 0.7944, 0.0037], ["Hf", 0.7245, 0.3677, 0.2824], ["O", 0.0089, 0.7918, 0.6563], ["O", 0.6361, 0.2362, 0.1921], ["O", 0.256, 0.002, 0.031], ["O", 0.8196, 0.8696, 0.8251], ["O", 0.0874, 0.3433, 0.0052], ["O", 0.7053, 0.8155, 0.2822], ["O", 0.8325, 0.9461, 0.1015], ["Hf", 0.5156, 0.5862, 0.2486], ["Hf", 0.8467, 0.722, 0.7126], ["O", 0.6958, 0.6332, 0.8097], ["O", 0.5409, 0.5965, 0.616], ["O", 0.0838, 0.9331, 0.3255], ["Hf", 0.8221, 0.1277, 0.493], ["O", 0.4906, 0.7293, 0.1311], ["O", 0.7311, 0.7277, 0.5632], ["O", 0.2236, 0.7779, 0.9126], ["Hf", 0.6202, 0.8491, 0.4525], ["Hf", 0.2241, 0.2067, 0.0627], ["Hf", 0.1017, 0.184, 0.5936], ["O", 0.3914, 0.2662, 0.0066], ["Hf", 0.4569, 0.4325, 0.9607], ["O", 0.6703, 0.5085, 0.163], ["O", 0.2681, 0.2381, 0.6679], ["Hf", 0.2803, 0.39, 0.3623], ["O", 0.7597, 0.7208, 0.0332], ["O", 0.06, 0.3582, 0.7117], ["O", 0.2178, 0.8766, 0.6794], ["O", 0.6706, 0.2312, 0.4303], ["O", 0.2251, 0.0475, 0.5122], ["Hf", 0.8769, 0.8856, 0.3013], ["Hf", 0.8986, 0.035, 0.8154], ["O", 0.1374, 0.5661, 0.5993], ["O", 0.2595, 0.7976, 0.1935], ["O", 0.576, 0.1853, 0.85], ["O", 0.548, 0.9974, 0.1481], ["O", 0.0235, 0.9375, 0.9307], ["O", 0.0693, 0.1069, 0.1375], ["Hf", 0.2128, 0.9762, 0.2055], ["Hf", 0.2454, 0.4255, 0.6822], ["Hf", 0.3968, 0.1948, 0.8104], ["O", 0.3985, 0.5076, 0.1224], ["O", 0.8416, 0.1619, 0.9376], ["O", 0.8394, 0.4175, 0.8525], ["O", 0.8778, 0.5465, 0.6355], ["O", 0.9872, 0.0409, 0.5297], ["O", 0.5032, 0.999, 0.4208], ["O", 0.2336, 0.7636, 0.4511], ["O", 0.1595, 0.3443, 0.4909], ["O", 0.8911, 0.3183, 0.1975], ["O", 0.9772, 0.7621, 0.4142], ["Hf", 0.3088, 0.6805, 0.0513], ["Hf", 0.0426, 0.4424, 0.1656], ["Hf", 0.099, 0.8893, 0.5187], ["Hf", 0.3821, 0.6457, 0.5146], ["O", 0.5935, 0.4672, 0.397], ["O", 0.4025, 0.3883, 0.788], ["O", 0.1886, 0.5279, 0.8391], ["O", 0.9264, 0.5262, 0.0451], ["O", 0.6313, 0.4043, 0.9398], ["O", 0.426, 0.2776, 0.3691], ["Hf", 0.7063, 0.5373, 0.5498], ["Hf", 0.6209, 0.8511, 0.0725], ["O", 0.6639, 0.373, 0.6454], ["Hf", 0.1225, 0.7035, 0.2998], ["O", 0.3742, 0.4454, 0.5387], ["Hf", 0.8899, 0.134, 0.1273], ["O", 0.8291, 0.4703, 0.4148], ["O", 0.9872, 0.7709, 0.1753], ["O", 0.9426, 0.2723, 0.5144], ["O", 0.1591, 0.5935, 0.1283], ["O", 0.7972, 0.1379, 0.6894]]}, "structure_after_r2scan": {"lattice_angstrom": [[10.824, 0.405, -0.043], [0.405, 10.95, -0.033], [-0.043, -0.033, 10.702]], "sites_fractional": [["Hf", 0.9962, 0.4543, 0.52], ["Hf", 0.4992, 0.6823, 0.7927], ["Hf", 0.214, 0.9745, 0.8516], ["Hf", 0.1452, 0.6994, 0.7493], ["Hf", 0.7556, 0.5476, 0.9799], ["O", 0.5045, 0.1607, 0.6098], ["O", 0.9692, 0.6645, 0.8586], ["Hf", 0.3893, 0.0251, 0.5488], ["O", 0.8634, 0.0871, 0.3061], ["O", 0.7744, 0.9505, 0.4649], ["O", 0.1983, 0.3258, 0.2231], ["O", 0.0751, 0.5162, 0.3461], ["O", 0.3297, 0.6678, 0.6938], ["Hf", 0.0236, 0.4574, 0.8769], ["O", 0.374, 0.0028, 0.7391], ["O", 0.3129, 0.0961, 0.2387], ["O", 0.3378, 0.5732, 0.35], ["O", 0.438, 0.5789, 0.9223], ["Hf", 0.5031, 0.1406, 0.226], ["O", 0.5244, 0.8243, 0.9013], ["O", 0.4546, 0.8508, 0.5503], ["O", 0.0841, 0.107, 0.7763], ["Hf", 0.7267, 0.2862, 0.8137], ["O", 0.2757, 0.1553, 0.8998], ["Hf", 0.5361, 0.3167, 0.5222], ["O", 0.53, 0.7035, 0.3853], ["Hf", 0.922, 0.813, 0.9955], ["Hf", 0.7373, 0.3684, 0.2866], ["O", 0.9908, 0.7761, 0.6452], ["O", 0.6731, 0.2268, 0.1835], ["O", 0.2394, 0.9907, 0.0374], ["O", 0.8174, 0.8854, 0.8193], ["O", 0.1034, 0.3414, 0.0046], ["O", 0.6969, 0.832, 0.2634], ["O", 0.8446, 0.9611, 0.1001], ["Hf", 0.5151, 0.5773, 0.2512], ["Hf", 0.8327, 0.7287, 0.7148], ["O", 0.6922, 0.6323, 0.811], ["O", 0.5369, 0.6094, 0.6166], ["O", 0.0609, 0.9445, 0.3354], ["Hf", 0.8268, 0.1262, 0.4943], ["O", 0.4779, 0.7206, 0.1319], ["O", 0.7209, 0.735, 0.5616], ["O", 0.2338, 0.7683, 0.9123], ["Hf", 0.6195, 0.857, 0.4339], ["Hf", 0.2291, 0.1943, 0.0754], ["Hf", 0.1067, 0.1836, 0.6041], ["O", 0.412, 0.2481, 0.0864], ["Hf", 0.4688, 0.3904, 0.9789], ["O", 0.6789, 0.5124, 0.1692], ["O", 0.2802, 0.2274, 0.6581], ["Hf", 0.2823, 0.3999, 0.3689], ["O", 0.7566, 0.7326, 0.0268], ["O", 0.0663, 0.3598, 0.7118], ["O", 0.181, 0.8729, 0.6909], ["O", 0.6912, 0.2459, 0.4313], ["O", 0.2092, 0.0426, 0.5068], ["Hf", 0.873, 0.8947, 0.2907], ["Hf", 0.9128, 0.0392, 0.7923], ["O", 0.1324, 0.5629, 0.6039], ["O", 0.244, 0.79, 0.193], ["O", 0.5721, 0.217, 0.8746], ["O", 0.5474, 0.0057, 0.1139], ["O", 0.0303, 0.9272, 0.908], ["O", 0.0627, 0.1156, 0.1383], ["Hf", 0.1928, 0.9722, 0.2132], ["Hf", 0.2485, 0.4201, 0.6829], ["Hf", 0.4172, 0.1747, 0.7891], ["O", 0.4049, 0.4912, 0.1314], ["O", 0.8475, 0.163, 0.9267], ["O", 0.8452, 0.4188, 0.8527], ["O", 0.8735, 0.5486, 0.6384], ["O", 0.9759, 0.0348, 0.5898], ["O", 0.5129, 0.0198, 0.3921], ["O", 0.219, 0.7648, 0.45], ["O", 0.1661, 0.3435, 0.496], ["O", 0.9012, 0.3242, 0.1994], ["O", 0.9709, 0.7629, 0.4042], ["Hf", 0.3025, 0.6646, 0.0529], ["Hf", 0.0482, 0.4349, 0.1694], ["Hf", 0.0815, 0.8819, 0.5223], ["Hf", 0.3857, 0.6748, 0.5113], ["O", 0.5949, 0.4648, 0.3995], ["O", 0.3813, 0.3655, 0.8166], ["O", 0.1861, 0.5285, 0.8404], ["O", 0.9296, 0.5229, 0.0465], ["O", 0.6429, 0.413, 0.9503], ["O", 0.4339, 0.2816, 0.3611], ["Hf", 0.704, 0.5435, 0.5523], ["Hf", 0.5974, 0.8378, 0.0712], ["O", 0.6597, 0.3853, 0.651], ["Hf", 0.1175, 0.6962, 0.2964], ["O", 0.3806, 0.4381, 0.5472], ["Hf", 0.8756, 0.1446, 0.126], ["O", 0.832, 0.472, 0.4166], ["O", 0.9884, 0.7745, 0.1664], ["O", 0.9515, 0.2642, 0.5125], ["O", 0.1595, 0.5817, 0.1307], ["O", 0.7828, 0.1499, 0.6876]]}, "notes_on_the_results": {"known_limit": "Against 12 measured cases on GaN and SiC, ten of this method's conduction edges were within about 0.8 eV, as often high as low. MgO's was about 3 eV too low, and that of an oxide of Al and Ti 1.5 eV too high. So a change in the barrier for electrons between insulators was no better than predicting none. "}, "run_times": ["r²SCAN and HSE06 on the channel's crystal in our DFT code (4 atoms): 11 s on 16 vCPUs (Intel Xeon).", "melt, quench and vibrations of the glass with PET-MAD, 6 runs (99 atoms): 858 to 1,550 s each on 4 vCPUs (AMD EPYC, Intel Xeon).", "r²SCAN relaxation of the glass in our DFT code, 6 runs (99 atoms): 121 to 575 s each on 16 vCPUs (AMD EPYC, Intel Xeon).", "levels of the glass in our DFT code, once with HSE06 and twice with dielectric-dependent PBE0, 6 runs (99 atoms): 457 to 883 s each on 16 vCPUs (AMD EPYC, Intel Xeon).", "melt and quench of the insulator on the channel with PET-MAD, 10 runs (282 atoms): 801 to 1,648 s each on 16 vCPUs (AMD EPYC, Intel Xeon).", "r²SCAN relaxation of the stack in our DFT code, 10 runs (372 atoms): 366 to 898 s each on 16 vCPUs (AMD EPYC, Intel Xeon)."]}